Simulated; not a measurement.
{"formula": "Ni3Pt", "space_group": "I4/mmm", "property": "magnetic moments under pressure", "method": {"name": "r²SCAN, from cells of slightly less and more volume with the shape and atoms relaxed, at 0 K", "program": "dft", "known_error": "In our tests of r²SCAN on three strongly magnetic metals, the net moment's fall with pressure was within 12% of the measured one in two of them, but three times too small in YFe₂, and in 29 crystals whose d ln m/d ln V was 1 or more, another meta-GGA found no magnetic order in half, and typically differed by a factor of two in the rest."}, "notes": ["The values leave out spin–orbit coupling.", "The remaining notes are on the crystal's structure and ground state.", "r²SCAN can give a metal moments that are too large, or that the real one lacks, and can choose the wrong order."], "caution": "Some of these results are doubtful; see the notes after them.", "structure": {"cell": {"a": 3.627, "c": 14.441}, "sites": [["Ni", "4c", 0, 0.5, 0], ["Ni", "4d", 0, 0.5, 0.25], ["Ni", "4e", 0, 0, 0.1249], ["Pt", "4e", 0, 0, 0.3748]], "relaxed_in": "r²SCAN", "starting_structure": "a calculated one from the Alexandria database"}, "values": {"log_moment_slope_with_log_volume": 0.73, "hydrostatic_bulk_modulus_GPa": 226}, "ground_state": {"method": "r²SCAN", "program": "dft", "energy_above_hull_meV_per_atom": 0, "magnetic_order": "ferromagnetic"}, "notes_on_the_results": {"notes": ["With 2% less and more volume (steps of 0.02 in ln V), and the shape and atoms relaxed, in the same magnetic order, the pressure changes by +4.74 and −4.28 GPa, which is a bulk modulus of 226 GPa. Each 1% of volume changes a by 0.34% and c by 0.33%.", "The integral of the spin density's size, which is 0.83 μB per atom, changes by −1.45% when squeezed and by +1.47% when stretched, so d ln m/d ln V is 0.73. The net moment changes by −0.033 and +0.033 μB per formula unit.", "Its elastic constants didn't settle whether the structure is mechanically stable, and these results are for it with its symmetry kept."]}, "run_times": {"this_property": ["r²SCAN relaxation in a fixed cell, 7 runs (8 atoms, 1,125 k-points, spin-polarised): from 14 s (1 step) to 24 s (3 steps) on 16 vCPUs, summing to 2.0 min."]}}